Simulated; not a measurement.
{"formula": "NaLiFeCl5", "space_group": "C2/c", "property": "band gap", "method": {"name": "HSE06, without phonons or spin–orbit coupling", "program": "dft", "known_error": "In our tests on 44 magnetic insulators of 3d metals, HSE06 missed the measured gap, mostly an edge of absorption, by 0.7 eV on average, and was usually too wide."}, "notes": ["Whether the gap is direct is judged in the zone of the magnetic cell, which is twice as large as the crystal's primitive cell and folds its bands.", "Excitations within a partly filled d shell can absorb light far below this gap.", "The remaining notes are on the crystal's structure and ground state.", "r²SCAN+U+rVV10 can choose the wrong magnetic order, or give one to a crystal that really has none."], "structure": {"cell": {"a": 8.72, "b": 10.902, "c": 8.633, "beta": 111.41}, "sites": [["Na", "4e", 0, 0.3204, 0.25], ["Li", "4a", 0, 0, 0], ["Fe", "4e", 0, 0.6662, 0.25], ["Cl", "4e", 0, 0.0772, 0.25], ["Cl", "8f", 0.1332, 0.2192, 0.6297], ["Cl", "8f", 0.1704, 0.4537, 0.9429]], "relaxed_in": "r²SCAN+U+rVV10 (U = 2.5 eV on Fe)", "starting_structure": "a calculated one from the Alexandria database"}, "values": {"band_gap_eV": 2.84, "gap_type": "direct", "least_direct_gap_eV": 2.84, "sizes_of_the_largest_moments_within_atomic_spheres_μB": {"Fe": 3.94, "Cl": 0.14}}, "ground_state": {"method": "r²SCAN+U+rVV10", "program": "dft", "energy_above_hull_meV_per_atom": 63, "band_gap_eV": 1.99, "magnetic_order": "antiferromagnetic"}, "run_times": {"this_property": ["HSE06 single point with band energies (32 atoms, 12 k-points, bands at 6 k-points, spin-polarised): 69 s on 32 vCPUs (Intel Xeon)."]}}